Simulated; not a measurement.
{"formula": "Pu2TcIn", "space_group": "P4/mmm", "property": "magnetic ground state among collinear orders", "method": {"name": "r²SCAN", "program": "dft", "known_error": "On compounds of Ce, Yb and the actinides in our tests, it told rightly whether a magnet has a net moment or is an antiferromagnet in 29 of 41, and gave moments to 30 of 43 that have no magnetic order."}, "notes": ["The moments are spins alone, and a site's is that within a sphere whose radius is about 0.4 of its atom's shortest bond.", "The values with spin–orbit coupling rest on a further run, with no atom moved and the spins started along c. All the others leave it out. A small change in an actinide's spin doesn't show that the coupling matters little.", "A partly filled 5f shell has several states in r²SCAN, and a calculation can end in one that is up to 0.1 eV per atom above the lowest, with another gap and another ranking of the magnetic orders. In our tests, r²SCAN's volumes for metals with moments on plutonium ran from 6% too small to 10% too large.", "The moments on plutonium are the spins alone, without the orbital moment, which opposes the spin and is usually as large or larger. The real moments on plutonium, and their order, may be quite different, and in many such metals they vanish. With five 5f electrons plutonium's real moment is about 1 μB at most, and with six it is zero, so a larger spin here doesn't mean a larger real moment.", "DFT can miss strong correlation in the 5f bands of plutonium, so the real states at the Fermi level may be quite different.", "r²SCAN can give a metal moments that are too large, or that the real one lacks, and can choose the wrong order."], "caution": "Some of these results are doubtful; see the notes after them.", "values": {"magnetic_order": "antiferromagnetic", "kind_of_order_is_decided_in_this_method": true, "net_moment_μB_per_formula_unit": 0.0, "site_moments_μB": {"Pu": [4.97, -4.97], "Tc": [1.4, -1.4]}, "with_spin_orbit": {"sizes_of_spin_moments_μB": {"Pu": 4.67, "Tc": 1.2}}, "without_it_on_the_same_k_points": {"sizes_of_spin_moments_μB": {"Pu": 4.98, "Tc": 1.37}}, "list_of_orders": [{"order": "the ground state's order (spins opposed in none of the Pu–Pu pairs at 3.18 Å, none at 3.80 Å and all at 5.15 Å)", "energy_meV_per_magnetic_atom": -6.8}, {"order": "parallel spins on Pu with Tc opposed", "energy_meV_per_magnetic_atom": 0}, {"order": "spins opposed in half of the Pu–Pu pairs at 3.18 Å, all at 3.80 Å and none at 5.15 Å", "energy_meV_per_magnetic_atom": 104}, {"order": "spins opposed in half of the Pu–Pu pairs at 3.18 Å, all at 3.80 Å and all at 5.15 Å", "energy_meV_per_magnetic_atom": 117}, {"order": "spins opposed in all of the Pu–Pu pairs at 3.18 Å, none at 3.80 Å and none at 5.15 Å", "energy_meV_per_magnetic_atom": 187}]}, "structure": {"cell": {"a": 3.196, "c": 8.917}, "sites": [["Pu", "2g", 0, 0, 0.2113], ["Tc", "1c", 0.5, 0.5, 0], ["In", "1d", 0.5, 0.5, 0.5]], "relaxed_in": "r²SCAN", "starting_structure": "a calculated one from the Open Quantum Materials Database"}, "ground_state": {"method": "r²SCAN", "program": "dft", "energy_above_hull_meV_per_atom": 77}, "notes_on_the_results": {"notes": ["By their coarse meshes of k-points, the list's energies can be several meV off.", "Spins are opposed in all of the Pu–Tc pairs at 2.94 Å and in none of the Pu–Pu pairs at 3.20 Å. The spins form alternating (001) layers, 1.9 to 5.1 Å apart.", "This is the lowest state found from 13 collinear starts. The list's distances and energies, per Pu or Tc atom, are from rougher runs with fewer k-points, on the structure relaxed from parallel spins. With the two compared states relaxed and with the full k-points, this state lies 6.4 meV per Pu or Tc atom below the state whose large Pu spins are parallel. The list leaves out further states, from +167 up."]}}